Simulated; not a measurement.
{"formula": "CaPtO3", "space_group": "P6_322", "property": "Bader charges", "method": {"name": "r²SCAN, with Bader's analysis of the density", "program": "our DFT code", "known_error": "In our tests on over 100 crystals, our DFT code's and VASP's mean charges of an element differed by 0.01 e in the median, and by about 0.3 e at most, in perchlorates, where our DFT code's match a calculation with all the electrons."}, "notes": ["A Bader charge is not an oxidation state: in a salt it's usually smaller, and in an alloy it also counts how the atoms share the space.", "Our own script averages the atoms' charges, and gives any maximum of the density on a bond between two like atoms of a non-metal or metalloid to those atoms.", "The values leave out spin–orbit coupling.", "The remaining notes are on the crystal's structure and ground state.", "In our tests on compounds of Rh, Ir, Pd, Pt or Au with oxygen or a halogen, the gap in r²SCAN was typically 30 to 50% narrower than HSE06's, which may itself be too wide.", "With spin–orbit coupling a gap in r²SCAN is usually too narrow, so it needn't be nearer the real one than the gap without."], "structure": {"cell": {"a": 5.369, "c": 5.508}, "sites": [["Ca", "2c", "1/3", "2/3", 0.25], ["Pt", "2b", 0, 0, 0.25], ["O", "6g", 0.722, 0, 0]], "relaxed_in": "r²SCAN", "starting_structure": "a calculated one from the Alexandria database"}, "values": {"mean_charges_e": {"Ca": 1.64, "Pt": 1.48, "O": -1.04}, "mean_basin_volumes_Å3": {"Ca": 12.1, "Pt": 13.3, "O": 14.4}}, "ground_state": {"method": "r²SCAN", "program": "our DFT code", "energy_above_hull_meV_per_atom": 82, "magnetic_order": "none"}, "notes_on_the_results": {"notes": ["The remaining notes are on the crystal's structure and ground state.", "The crystal lies 82 meV per atom above another structure of this formula, a measured one (COD 9010961) in space group Cmcm."]}, "run_times": {"this_property": ["Our DFT code, r²SCAN single point with Bader charges (10 atoms, 7×7×7 k-mesh): 13 s on 4 vCPUs (AMD EPYC)."]}}